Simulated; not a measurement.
{"material": "HfC on AlGaN₂(10-10)", "family": "contacts to nitride semiconductors", "design": {"semiconductor": "AlGaN2", "face": "(10-10)", "contact": "HfC"}, "name": "HfC on AlGaN₂(10-10)", "semiconductor": "AlGaN2", "semiconductor_face": "(10-10)", "contact": "HfC", "contact_structure": "rock salt", "contact_space_group": "Fm-3m", "spin": "none, so any magnetic order is left out", "terminating_element": null, "segregated_element": null, "method": "Periodic cells of alternating semiconductor and contact, each with two interfaces and its own orientation of the contact, which takes the strain. The learned potential PET-MAD chose each cell's endings and arrangement. Our DFT code then relaxed all but the semiconductor's middle in r²SCAN (PAW, 480 eV). A barrier joins r²SCAN's Fermi level to the bulk's HSE06 band edges through the electrostatic potential in that middle, with spin–orbit coupling in the valence edge. It is the named face's, and the interface energy is the mean of that face's and the opposite one's. The interface energy is against the bulk semiconductor and the strained contact, whose strain energy is the learned potential's, at the chemical potentials given, which are in the middle of any range that is left free, and against the pure element for any added atoms. That with no reservoir has each cell at the potentials that favour it least, of those that the two crystals allow with the difference between the two mixed elements held as given. A relaxation has settled once its forces are under 0.12 eV/Å and the next step promises under 0.03 eV, or once they are under 0.35 eV/Å and two steps have gained under 0.03 eV.", "check_against_measurements": {"summary": "This method failed its comparison with measurements on such contacts. Against published electron barriers of 13 contacts on GaN and AlN, it was 1.16 eV off (root mean square), though studies of n-type and p-type layers differ by more than that among themselves. Within one study, the difference between two contacts was 1.00 eV off, which is worse than the 0.42 eV of predicting none. AlGaN₂, BN, most compounds and interface energies are unchecked. That comparison came before the search was made to favour stoichiometric faces, and a rerun of most of its cases was still worse than predicting none. The calculated gaps of GaN and AlN are 3.15 and 5.61 eV, against a measured 3.43 (Liu et al., MRS Proceedings) and 6.02 (Physical Review B 82, 075208, 2010). So these values are this method's, and aren't known to be a real contact's.", "properties": {}}, "notes": ["this face is nonpolar, but the ordered crystal's two sides differ, so the barrier is one side's, and is rough, as the potential's slope in the semiconductor's middle is followed in a straight line to the face", "every interface is clean and at 0 K; the search lets the outer 3 to 4 Å of each crystal mix, which for a reactive metal can take up most or all of the contact, as that may be only 11 Å thick", "the search is short and can miss the lowest arrangement, and the barriers have no image lowering or band bending", "the k-mesh is shifted to leave out the zone's centre, so states at a band's very edge aren't sampled; a negative barrier means that the Fermi level lies in the band, and its size is rough", "VASP supplied the band edges' small steps from the k-mesh to the true extrema, and the spin–orbit shift", "the two mixed elements' chemical potentials differ as the energies of formation of AlN and GaN do, or as nearly as the contact allows", "in choosing the cells, any more or less N than a stoichiometric face has was priced at whichever end of the semiconductor's range of chemical potentials favours it least", "AlGaN₂ is an ordered crystal, which stands for the alloy with equal parts"], "caution": "Some of these results are doubtful; see the notes after them.", "electron_barrier_eV": 1.62, "hole_barrier_eV": 2.57, "hse06_band_gap_eV": 4.18, "interface_energy_J_per_m2": 1.98, "interface_energy_with_no_reservoir_J_per_m2": 2.71, "values_are": "means over the cells", "cells_without_a_result": 0, "barrier_standard_error_eV": 0.27, "barrier_standard_error_is": "from the 0.27 eV by which such a contact's cells usually scatter", "chemical_potentials_against_the_elements_eV": {"Al": -2.6, "Ga": -0.65, "N": -0.65, "Hf": -1.14, "C": -1.14}, "cells": [{"contact_face": "(100)", "contact_strains_percent": [3.6, -4.1], "area_angstrom2": 64.1, "formula": "C33Al34Ga36Hf37N72", "electron_barrier_eV": 1.62, "hole_barrier_eV": 2.57, "interface_energy_J_per_m2": 1.98, "rough_electron_barrier_at_the_opposite_face_eV": 2.09, "k_mesh": [4, 4, 1], "largest_force_eV_per_angstrom": 0.047, "relaxation_settled": true, "thickest_mixed_layer_angstrom": 2.4, "contact_atoms": 70, "contact_atoms_over_3.6_angstrom_from_the_semiconductors": 42, "structure_from_the_learned_potential": {"lattice_angstrom": [[6.291, 0.0, 0.0], [0.0, 10.195, 0.0], [-3.121, 3.461, 38.581]], "species": ["C", "C", "Hf", "Hf", "Hf", "Hf", "C", "C", "C", "C", "Hf", "Hf", "Hf", "Hf", "N", "C", "C", "Hf", "Hf", "N", "Hf", "Hf", "C", "C", "N", "N", "Hf", "Al", "Al", "Ga", "Ga", "N", "N", "Ga", "Ga", "N", "N", "Al", "Al", "N", "N", "N", "N", "Al", "Al", "N", "N", "Ga", "Ga", "Ga", "N", "N", "Ga", "Al", "N", "Al", "N", "Al", "N", "Al", "N", "Ga", "N", "Ga", "N", "Ga", "N", "Ga", "N", "Al", "N", "Al", "N", "Al", "N", "Al", "N", "Ga", "N", "Ga", "N", "Ga", "N", "Ga", "N", "Al", "N", "Al", "N", "Al", "N", "Al", "N", "Ga", "N", "Ga", "N", "Ga", "N", "Ga", "N", "Al", "N", "Al", "N", "Al", "N", "Al", "N", "Ga", "N", "Ga", "N", "Ga", "N", "Ga", "N", "Al", "N", "Al", "N", "Al", "N", "Al", "N", "Ga", "N", "Ga", "N", "Ga", "N", "Ga", "N", "Al", "Al", "N", "Al", "N", "Al", "N", "N", "N", "N", "Ga", "Ga", "N", "N", "Ga", "Ga", "Al", "Al", "N", "N", "Al", "Al", "N", "N", "N", "N", "N", "Ga", "Ga", "Ga", "Ga", "N", "C", "Hf", "Hf", "C", "Hf", "Hf", "C", "C", "C", "Hf", "Hf", "Hf", "C", "C", "Hf", "C", "C", "Hf", "Hf", "Hf", "C", "C", "Hf", "C", "C", "C", "C", "C", "C", "Hf", "Hf", "Hf", "Hf", "Hf", "Hf", "C", "C", "C", "C", "C", "C", "Hf", "Hf", "Hf", "Hf", "Hf", "Hf"], "cartesian_positions_angstrom": [[1.544, -0.137, -15.947], [4.684, -0.137, -15.944], [3.116, 1.633, -15.932], [3.117, 8.352, -16.021], [-0.03, 8.374, -15.99], [-0.03, 1.604, -15.891], [1.532, 3.278, -15.751], [4.696, 3.277, -15.751], [1.541, 6.681, -15.842], [4.689, 6.682, -15.841], [3.118, 4.941, -15.802], [-0.028, 4.939, -15.793], [1.602, -0.158, -13.829], [4.629, -0.158, -13.822], [3.113, 8.393, -13.75], [3.113, 1.469, -13.681], [6.259, 1.344, -13.503], [4.692, 6.767, -13.672], [1.548, 6.767, -13.674], [-0.03, 8.428, -13.707], [1.551, 3.145, -13.377], [4.674, 3.144, -13.377], [-0.028, 5.158, -13.455], [3.117, 5.155, -13.452], [0.01, 3.223, -11.44], [3.153, 3.242, -11.438], [-0.013, 10.171, -11.366], [3.14, 5.112, -11.382], [-0.006, 5.078, -11.389], [4.699, 2.505, -10.442], [1.607, 2.498, -10.445], [4.76, 0.624, -10.33], [1.515, 0.618, -10.335], [1.371, 7.719, -10.483], [4.879, 7.728, -10.499], [4.719, 5.727, -10.483], [1.564, 5.729, -10.483], [4.702, 10.209, -8.586], [1.588, 10.209, -8.589], [4.717, 3.233, -8.661], [1.578, 3.231, -8.664], [1.581, 8.299, -8.643], [4.708, 8.299, -8.644], [4.717, 5.12, -8.636], [1.574, 5.118, -8.635], [-0.0, 0.579, -7.681], [3.144, 0.59, -7.685], [6.293, 2.544, -7.735], [3.147, 2.556, -7.724], [6.288, 7.644, -7.706], [-0.001, 5.685, -7.737], [3.145, 5.678, -7.734], [3.145, 7.632, -7.723], [3.146, 0.01, -5.884], [3.145, 8.306, -5.914], [3.146, 5.106, -5.899], [3.145, 3.216, -5.912], [0.001, 0.013, -5.884], [-0.0, 8.308, -5.906], [0.001, 5.104, -5.9], [0.0, 3.213, -5.919], [1.573, 7.647, -4.994], [1.573, 5.681, -4.994], [1.573, 2.55, -4.994], [1.573, 0.584, -4.994], [4.718, 7.647, -4.994], [4.718, 5.681, -4.994], [4.718, 2.55, -4.994], [4.718, 0.584, -4.994], [4.718, 0.012, -3.178], [4.718, 8.314, -3.178], [4.718, 5.109, -3.178], [4.718, 3.217, -3.178], [1.573, 0.012, -3.178], [1.573, 8.314, -3.178], [1.573, 5.109, -3.178], [1.573, 3.217, -3.178], [3.145, 7.647, -2.27], [3.145, 5.681, -2.27], [3.145, 2.55, -2.27], [3.145, 0.584, -2.27], [0.0, 7.647, -2.27], [0.0, 5.681, -2.27], [0.0, 2.55, -2.27], [0.0, 0.584, -2.27], [0.0, 0.012, -0.454], [0.0, 8.314, -0.454], [0.0, 5.109, -0.454], [0.0, 3.217, -0.454], [3.145, 0.012, -0.454], [3.145, 8.314, -0.454], [3.145, 5.109, -0.454], [3.145, 3.217, -0.454], [4.718, 7.647, 0.454], [4.718, 5.681, 0.454], [4.718, 2.55, 0.454], [4.718, 0.584, 0.454], [1.573, 7.647, 0.454], [1.573, 5.681, 0.454], [1.573, 2.55, 0.454], [1.573, 0.584, 0.454], [1.573, 0.012, 2.27], [1.573, 8.314, 2.27], [1.573, 5.109, 2.27], [1.573, 3.217, 2.27], [4.718, 0.012, 2.27], [4.718, 8.314, 2.27], [4.718, 5.109, 2.27], [4.718, 3.217, 2.27], [0.0, 7.647, 3.178], [0.0, 5.681, 3.178], [0.0, 2.55, 3.178], [0.0, 0.584, 3.178], [3.145, 7.647, 3.178], [3.145, 5.681, 3.178], [3.145, 2.55, 3.178], [3.145, 0.584, 3.178], [3.145, 0.012, 4.994], [3.145, 8.314, 4.994], [3.145, 5.109, 4.994], [3.145, 3.217, 4.994], [0.0, 0.012, 4.994], [0.0, 8.314, 4.994], [0.0, 5.109, 4.994], [0.0, 3.217, 4.994], [1.573, 7.66, 5.91], [1.572, 5.696, 5.882], [1.573, 2.542, 5.88], [1.572, 0.577, 5.935], [4.718, 7.656, 5.906], [4.718, 5.696, 5.878], [4.718, 2.542, 5.874], [4.718, 0.577, 5.922], [4.719, 5.119, 7.657], [1.574, 5.116, 7.66], [4.718, 3.216, 7.686], [4.719, 10.196, 7.738], [1.572, 3.209, 7.702], [1.574, 10.206, 7.763], [4.718, 8.313, 7.769], [1.572, 8.321, 7.776], [3.145, 5.729, 8.538], [6.292, 5.729, 8.538], [3.152, 2.5, 8.555], [6.283, 2.5, 8.555], [6.27, 0.547, 8.684], [3.166, 0.547, 8.684], [6.29, 7.682, 8.671], [3.146, 7.682, 8.671], [3.157, 5.071, 10.254], [6.284, 5.071, 10.254], [3.174, 3.232, 10.326], [6.259, 3.232, 10.326], [6.293, 0.09, 10.559], [3.145, 0.091, 10.559], [3.144, 8.325, 10.65], [6.287, 8.324, 10.651], [4.72, 5.527, 11.182], [1.575, 5.509, 11.188], [1.573, 0.88, 11.23], [1.571, 2.776, 11.22], [4.716, 2.759, 11.315], [1.57, 7.422, 11.387], [4.715, 7.426, 11.408], [4.719, 0.743, 11.562], [1.564, 3.236, 13.314], [3.143, 5.085, 13.331], [-0.016, 5.086, 13.33], [4.709, 3.3, 13.321], [3.082, 1.594, 13.444], [0.043, 1.596, 13.443], [4.708, 6.914, 13.463], [1.562, 6.901, 13.501], [1.564, 10.038, 13.582], [0.05, 8.429, 13.678], [3.078, 8.427, 13.68], [4.71, 3.334, 15.677], [-0.009, 5.035, 15.61], [3.134, 5.035, 15.612], [1.565, 3.352, 15.708], [6.265, 1.623, 15.666], [3.15, 1.623, 15.668], [4.71, 6.72, 15.789], [1.565, 6.702, 15.818], [1.564, 10.156, 15.846], [6.271, 8.433, 15.812], [3.147, 8.432, 15.814], [4.71, 10.145, 15.918], [1.564, 10.134, 18.092], [1.565, 6.723, 18.081], [1.564, 3.344, 18.013], [4.709, 10.135, 18.08], [4.709, 6.72, 18.08], [4.709, 3.344, 18.016], [3.134, 8.416, 18.111], [3.142, 5.029, 18.062], [3.134, 1.666, 18.069], [-0.003, 8.416, 18.112], [-0.012, 5.029, 18.057], [-0.004, 1.666, 18.066], [-0.008, 8.424, 20.436], [-0.008, 5.046, 20.364], [-0.008, 1.633, 20.339], [3.138, 8.425, 20.432], [3.137, 5.043, 20.386], [3.138, 1.635, 20.349], [1.57, 6.746, 20.398], [1.568, 3.358, 20.338], [1.57, 10.108, 20.378], [4.708, 6.746, 20.394], [4.71, 3.356, 20.335], [4.709, 10.107, 20.381]]}, "structure_relaxed_in_r2scan": {"lattice_angstrom": [[6.291, 0.0, 0.0], [0.0, 10.195, 0.0], [-3.135, 3.385, 38.667]], "species": ["C", "C", "Hf", "Hf", "Hf", "Hf", "C", "C", "C", "C", "Hf", "Hf", "Hf", "Hf", "N", "C", "C", "Hf", "Hf", "N", "Hf", "Hf", "C", "C", "N", "N", "Hf", "Al", "Al", "Ga", "Ga", "N", "N", "Ga", "Ga", "N", "N", "Al", "Al", "N", "N", "N", "N", "Al", "Al", "N", "N", "Ga", "Ga", "Ga", "N", "N", "Ga", "Al", "N", "Al", "N", "Al", "N", "Al", "N", "Ga", "N", "Ga", "N", "Ga", "N", "Ga", "N", "Al", "N", "Al", "N", "Al", "N", "Al", "N", "Ga", "N", "Ga", "N", "Ga", "N", "Ga", "N", "Al", "N", "Al", "N", "Al", "N", "Al", "N", "Ga", "N", "Ga", "N", "Ga", "N", "Ga", "N", "Al", "N", "Al", "N", "Al", "N", "Al", "N", "Ga", "N", "Ga", "N", "Ga", "N", "Ga", "N", "Al", "N", "Al", "N", "Al", "N", "Al", "N", "Ga", "N", "Ga", "N", "Ga", "N", "Ga", "N", "Al", "Al", "N", "Al", "N", "Al", "N", "N", "N", "N", "Ga", "Ga", "N", "N", "Ga", "Ga", "Al", "Al", "N", "N", "Al", "Al", "N", "N", "N", "N", "N", "Ga", "Ga", "Ga", "Ga", "N", "C", "Hf", "Hf", "C", "Hf", "Hf", "C", "C", "C", "Hf", "Hf", "Hf", "C", "C", "Hf", "C", "C", "Hf", "Hf", "Hf", "C", "C", "Hf", "C", "C", "C", "C", "C", "C", "Hf", "Hf", "Hf", "Hf", "Hf", "Hf", "C", "C", "C", "C", "C", "C", "Hf", "Hf", "Hf", "Hf", "Hf", "Hf"], "cartesian_positions_angstrom": [[1.55, -0.079, -15.971], [4.702, -0.079, -15.968], [3.126, 1.687, -15.948], [3.127, 8.402, -16.042], [-0.02, 8.422, -16.028], [-0.02, 1.655, -15.935], [1.545, 3.333, -15.775], [4.705, 3.331, -15.776], [1.552, 6.735, -15.854], [4.7, 6.736, -15.852], [3.125, 5.001, -15.839], [-0.019, 4.989, -15.822], [1.608, -0.109, -13.856], [4.645, -0.11, -13.853], [3.126, 8.465, -13.772], [3.124, 1.52, -13.699], [6.272, 1.404, -13.509], [4.696, 6.831, -13.676], [1.558, 6.833, -13.68], [-0.018, 8.486, -13.681], [1.563, 3.199, -13.376], [4.681, 3.203, -13.379], [-0.019, 5.185, -13.452], [3.128, 5.177, -13.447], [0.007, 3.233, -11.423], [3.15, 3.245, -11.426], [-0.006, 10.193, -11.382], [3.141, 5.117, -11.368], [-0.005, 5.094, -11.374], [4.698, 2.519, -10.442], [1.603, 2.514, -10.442], [4.778, 0.626, -10.331], [1.507, 0.622, -10.334], [1.5, 7.725, -10.517], [4.778, 7.725, -10.519], [4.72, 5.719, -10.468], [1.564, 5.72, -10.47], [4.705, 10.207, -8.591], [1.584, 10.207, -8.592], [4.717, 3.228, -8.64], [1.577, 3.227, -8.641], [1.58, 8.303, -8.643], [4.711, 8.303, -8.643], [4.717, 5.119, -8.64], [1.571, 5.118, -8.641], [-0.0, 0.58, -7.675], [3.145, 0.592, -7.683], [6.292, 2.538, -7.732], [3.146, 2.553, -7.721], [6.29, 7.646, -7.729], [-0.001, 5.686, -7.729], [3.144, 5.681, -7.728], [3.145, 7.636, -7.733], [3.145, 0.009, -5.891], [3.145, 8.306, -5.909], [3.145, 5.108, -5.906], [3.146, 3.216, -5.902], [-0.0, 0.009, -5.89], [-0.0, 8.305, -5.907], [-0.0, 5.106, -5.909], [0.0, 3.213, -5.91], [1.573, 7.647, -4.994], [1.573, 5.681, -4.994], [1.573, 2.55, -4.994], [1.573, 0.584, -4.994], [4.718, 7.647, -4.994], [4.718, 5.681, -4.994], [4.718, 2.55, -4.994], [4.718, 0.584, -4.994], [4.718, 0.012, -3.178], [4.718, 8.314, -3.178], [4.718, 5.109, -3.178], [4.718, 3.217, -3.178], [1.573, 0.012, -3.178], [1.573, 8.314, -3.178], [1.573, 5.109, -3.178], [1.573, 3.217, -3.178], [3.145, 7.647, -2.27], [3.145, 5.681, -2.27], [3.145, 2.55, -2.27], [3.145, 0.584, -2.27], [0.0, 7.647, -2.27], [0.0, 5.681, -2.27], [0.0, 2.55, -2.27], [0.0, 0.584, -2.27], [0.0, 0.012, -0.454], [0.0, 8.314, -0.454], [0.0, 5.109, -0.454], [0.0, 3.217, -0.454], [3.145, 0.012, -0.454], [3.145, 8.314, -0.454], [3.145, 5.109, -0.454], [3.145, 3.217, -0.454], [4.718, 7.647, 0.454], [4.718, 5.681, 0.454], [4.718, 2.55, 0.454], [4.718, 0.584, 0.454], [1.573, 7.647, 0.454], [1.573, 5.681, 0.454], [1.573, 2.55, 0.454], [1.573, 0.584, 0.454], [1.573, 0.012, 2.27], [1.573, 8.314, 2.27], [1.573, 5.109, 2.27], [1.573, 3.217, 2.27], [4.718, 0.012, 2.27], [4.718, 8.314, 2.27], [4.718, 5.109, 2.27], [4.718, 3.217, 2.27], [0.0, 7.647, 3.178], [0.0, 5.681, 3.178], [0.0, 2.55, 3.178], [0.0, 0.584, 3.178], [3.145, 7.647, 3.178], [3.145, 5.681, 3.178], [3.145, 2.55, 3.178], [3.145, 0.584, 3.178], [3.145, 0.012, 4.994], [3.145, 8.314, 4.994], [3.145, 5.109, 4.994], [3.145, 3.217, 4.994], [0.0, 0.012, 4.994], [0.0, 8.314, 4.994], [0.0, 5.109, 4.994], [0.0, 3.217, 4.994], [1.573, 7.66, 5.922], [1.573, 5.698, 5.872], [1.573, 2.544, 5.891], [1.573, 0.581, 5.925], [4.718, 7.656, 5.918], [4.718, 5.697, 5.87], [4.718, 2.544, 5.886], [4.718, 0.581, 5.912], [4.718, 5.125, 7.661], [1.573, 5.123, 7.661], [4.718, 3.221, 7.69], [4.719, 10.202, 7.739], [1.572, 3.216, 7.702], [1.573, 10.213, 7.763], [4.718, 8.316, 7.767], [1.572, 8.325, 7.774], [3.144, 5.734, 8.522], [6.294, 5.734, 8.521], [3.151, 2.513, 8.582], [6.284, 2.513, 8.582], [6.272, 0.561, 8.666], [3.165, 0.561, 8.665], [6.289, 7.687, 8.693], [3.146, 7.687, 8.693], [3.152, 5.085, 10.261], [6.287, 5.085, 10.26], [3.167, 3.245, 10.343], [6.266, 3.244, 10.343], [6.296, 0.094, 10.56], [3.143, 0.094, 10.559], [3.145, 8.328, 10.634], [6.287, 8.328, 10.634], [4.72, 5.539, 11.151], [1.574, 5.531, 11.171], [1.575, 0.86, 11.235], [1.571, 2.762, 11.264], [4.716, 2.752, 11.33], [1.57, 7.432, 11.415], [4.715, 7.421, 11.431], [4.719, 0.752, 11.519], [1.563, 3.218, 13.341], [3.136, 5.053, 13.359], [-0.008, 5.053, 13.355], [4.708, 3.278, 13.354], [3.11, 1.531, 13.468], [0.016, 1.531, 13.468], [4.707, 6.883, 13.487], [1.562, 6.878, 13.519], [1.562, 10.013, 13.641], [0.034, 8.438, 13.725], [3.095, 8.438, 13.725], [4.709, 3.309, 15.726], [-0.008, 5.012, 15.654], [3.135, 5.012, 15.653], [1.564, 3.318, 15.729], [6.274, 1.615, 15.719], [3.143, 1.615, 15.72], [4.709, 6.704, 15.818], [1.563, 6.676, 15.841], [1.564, 10.14, 15.884], [6.276, 8.405, 15.861], [3.141, 8.406, 15.861], [4.709, 10.127, 15.93], [1.563, 10.116, 18.142], [1.564, 6.7, 18.115], [1.564, 3.327, 18.057], [4.71, 10.117, 18.118], [4.708, 6.701, 18.119], [4.708, 3.328, 18.058], [3.132, 8.398, 18.146], [3.137, 5.006, 18.105], [3.134, 1.641, 18.114], [-0.005, 8.399, 18.145], [-0.01, 5.005, 18.1], [-0.006, 1.64, 18.111], [-0.009, 8.4, 20.496], [-0.01, 5.025, 20.423], [-0.01, 1.614, 20.402], [3.137, 8.402, 20.493], [3.137, 5.025, 20.444], [3.137, 1.61, 20.415], [1.564, 6.726, 20.438], [1.562, 3.331, 20.392], [1.566, 10.084, 20.426], [4.707, 6.723, 20.433], [4.712, 3.335, 20.394], [4.707, 10.089, 20.429]]}}], "notes_on_the_results": {"notes": ["in its cell the two crystals have mixed, so the interface isn't abrupt: the barrier there is that of the mixed layer found, and not of the contact's own crystal and face, and the interface energy includes the heat of that reaction, as far as this thin cell and short search let it go", "the search could add or remove atoms at the chemical potentials given, as if from a reservoir, and the interface energy includes what that gained; had the two crystals been their only source, with pure elements left over or the alloy's proportions shifted, the same cells would give 2.71 J/m², or less if those elements reacted in turn"]}, "run_times": ["structure search with the learned potential PET-MAD, 3 runs (207 to 219 atoms): 821 to 1,001 s each on 16 vCPUs (AMD EPYC).", "r²SCAN relaxation in our DFT code (212 atoms): 626 s on 16 vCPUs (Intel Xeon).", "r²SCAN single point in our DFT code (212 atoms): 2,319 s on 16 vCPUs (Intel Xeon)."]}